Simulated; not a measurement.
{"formula": "Na2Pd(NO2)4", "space_group": "Pna2_1", "property": "refractive index and optical absorption", "method": {"name": "r²SCAN by independent particles, moved to HSE06's gap, without excitons, local fields, phonons or spin–orbit coupling", "program": "dft", "known_error": "In our tests on 54 crystals with direct gaps over 1.2 eV, it missed the refractive index measured below the gap by 3% on average, while Abbe numbers were about a quarter too high, and absorption near the edge was often only half the measured."}, "notes": ["If this gap lies between the filled and the empty d levels of Pd, excitations within that shell can absorb light far below it.", "The onsets share the error of HSE06's gap. We have no test on such crystals, and in our tests on nine compounds of Pd, Pt or Ir without moments, none an oxide, fluoride or chloride, HSE06 missed the measured gap by 0.3 eV on average, either way.", "The remaining notes are on the crystal's structure and ground state.", "In our tests on compounds of Rh, Ir, Pd, Pt or Au with oxygen or a halogen, the gap in r²SCAN was typically 30 to 50% narrower than HSE06's, which may itself be too wide."], "values": {"refractive_index_at_long_wavelengths": 1.82, "electronic_permittivity": 3.29, "refractive_index_at_589_nm": 1.88, "refractive_index_at_589_nm_by_polarisation": {"along a": 1.85, "along b": 1.84, "along c": 1.95}, "birefringence_at_long_wavelengths": 0.111, "birefringence_at_589_nm": 0.11, "abbe_number": 16, "onset_of_direct_absorption_at_1_per_μm_eV": 3.76, "onset_above_band_gap_eV": 0.07, "onset_of_direct_absorption_at_10_per_μm_eV": 3.83, "direct_absorption_at_589_nm_per_μm": 0, "efficiency_of_an_ideal_solar_cell_0.5_μm_thick_by_direct_absorption_percent": 0.4}, "structure": {"cell": {"a": 15.305, "b": 4.569, "c": 11.223}, "sites": [["Na", "4a", 0.0849, 0.2259, 0], ["Na", "4a", 0.1668, 0.7316, 0.3489], ["Pd", "4a", 0.1243, 0.5002, 0.6741], ["N", "4a", 0.0018, 0.4181, 0.7342], ["N", "4a", 0.1021, 0.217, 0.5355], ["N", "4a", 0.1472, 0.7784, 0.814], ["N", "4a", 0.2466, 0.5902, 0.6155], ["O", "4a", 0.0085, 0.7186, 0.3285], ["O", "4a", 0.0561, 0.0001, 0.5551], ["O", "4a", 0.0629, 0.5046, 0.177], ["O", "4a", 0.1155, 0.7348, 0.914], ["O", "4a", 0.1375, 0.2478, 0.4369], ["O", "4a", 0.1904, 1.0021, 0.7949], ["O", "4a", 0.1885, 0.0057, 0.1708], ["O", "4a", 0.2436, 0.2437, 0.0256]], "relaxed_in": "r²SCAN", "starting_structure": "a measured one from the Crystallography Open Database"}, "ground_state": {"method": "r²SCAN", "program": "dft", "energy_above_hull_meV_per_atom": 88, "magnetic_order": "none"}, "notes_on_the_results": {"notes": ["Every transition is moved up by 1.43 eV, which makes the least direct gap 3.75 eV, as in HSE06. The band gap in HSE06 is 3.69 eV, and without phonons nothing is absorbed between the two.", "The transition across r²SCAN's least direct gap, at Γ, is forbidden or nearly so: its Kane energy 2|p|²/m is under 0.01 eV. The first transition at that point whose mean Kane energy is 1 eV or more lies 1.21 eV higher. But absorption is strong just above that gap, so the transition across the least direct gap doesn't describe the edge.", "Some polarisation reaches 1 per μm at 3.75 eV, and at 4.13 eV all of them do, a spread of 0.38 eV. By axis, it is first reached at 4.13 eV along a, 3.75 eV along b and 3.80 eV along c.", "Up to 11 eV, the mean ε₂, smoothed by 0.1 eV, has 5 peaks, of which the lowest in energy and the most prominent are 1.6 at 4.0 eV, 6.1 at 5.1 eV, 5.0 at 6.7 eV and 1.0 at 8.8 eV."]}, "run_times": {"this_property": ["HSE06 single point with band energies (60 atoms, 12 k-points, bands at 4 k-points): 76 s on 32 vCPUs (Intel Xeon).", "r²SCAN single point with independent-particle optics (60 atoms, 20 k-points, 10-point k-mesh for the optics, 399 bands, k·p interpolation between the k-points): 2.0 min on 16 vCPUs (Intel Xeon).", "r²SCAN single point with independent-particle optics (60 atoms, 20 k-points, 1 k-point for the optics, 103 empty bands): 36 s on 16 vCPUs (AMD EPYC).", "Together these used 82 vCPU-minutes."]}}